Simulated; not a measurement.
{"formula": "Ba2OBr2", "space_group": "Ibam", "property": "large polarons", "method": {"name": "r²SCAN+rVV10, by Fröhlich's model and Feynman's solution of it, from the band masses, the Born charges and the vibrations at Γ, with the response to a field in r²SCAN", "program": "dft", "known_error": "In our tests on six simple semiconductors and halides, the electrons' coupling lay within 20% of the value that follows from measurements in five (listed by Devreese, arXiv:cond-mat/0004497) and was half of it in CuCl (whose measured phonon we took from memory), and holes, edges of d or f bands and compounds of Pb, Bi or Po weren't tested."}, "notes": ["Spin–orbit coupling is left out. Where an edge is made of the levels of Br, other than s levels, it can change that carrier's mass severalfold, and the other values change with the mass.", "Masses are in electron masses, at the polar phonons' energy from each band edge, and α is the Fröhlich coupling. The model leaves out short-range forces, which can trap a carrier whatever its α.", "Here k is in the reciprocal vectors of the cell that is given.", "The remaining notes are on the crystal's structure and ground state.", "The gap in r²SCAN+rVV10 is typically 20 to 30% too narrow, by our tests."], "structure": {"cell": {"a": 7.181, "b": 13.111, "c": 6.575}, "sites": [["Ba", "8j", 0.187, 0.099, 0], ["O", "4a", 0, 0, 0.25], ["Br", "8j", 0.1551, 0.3527, 0]], "relaxed_in": "r²SCAN+rVV10", "starting_structure": "a calculated one from the Materials Project"}, "values": {"electron_frohlich_coupling": 3.3, "electron_polaron_binding_meV": 96, "electron_polaron_mass_m_e": 1.2, "hole_frohlich_coupling": 8.22, "hole_polaron_binding_meV": null, "hole_polaron_mass_m_e": null, "mean_longitudinal_polar_phonon_meV": 28}, "ground_state": {"method": "r²SCAN+rVV10", "program": "dft", "energy_above_hull_meV_per_atom": 0, "magnetic_order": "none"}, "notes_on_the_results": {"notes": ["ε∞ is 3.31 and ε₀ is 8.64, and 1/ε∞ − 1/ε₀, as a mean over directions, is 0.186. The longitudinal polar modes that screen most lie between 12 and 50 meV. One mean stands for them only roughly.", "Electrons, at the zone-boundary point k = (0, 1, 0): the conductivity mass is 0.57, and α uses ⟨√m⟩² = 0.58. Summed over the polar modes, α is 3.30, and with a mean phonon of 28 meV the length √(ħ/2mω) is 15.4 Å. The polaron is bound by 95.7 meV, and its mass is 1.2.", "Holes, at a point near k = (0.55, 0, 0): the conductivity mass is 3.0, and α uses ⟨√m⟩² = 3.7. Summed over the polar modes, α is 8.22, and with a mean phonon of 28 meV the length √(ħ/2mω) is 6.1 Å. The polaron is bound by 280 meV, and its mass is 580. With the band's anisotropy, the coupling is taken to add to the polaron's mass as α = 11.07 would in a round band. By direction and band, the masses run from about 1.5 to 16 or more, so one mass stands for them only roughly. The polaron's binding and mass count as no value, since so strongly coupled a carrier may well trap itself and hop, which a large polaron's model doesn't describe. Another valley at Γ, 0.05 eV further from the gap, is left out."]}, "run_times": {"this_property": ["r²SCAN+rVV10 finite-difference Γ-point phonons with their ground state (10 atoms, 32 k-points): 18 s on 16 vCPUs (AMD EPYC).", "r²SCAN DFPT permittivity and Born charges with their ground state (10 atoms, 32 k-points, further k-points of its own for the field's response): 11 s on 16 vCPUs (AMD EPYC).", "r²SCAN+rVV10 single point with band energies, 2 runs (10 atoms, 32 k-points): 6 s (bands at 99 k-points) and 8 s (bands at 56 k-points) on 16 vCPUs (AMD EPYC).", "r²SCAN+rVV10 single point with band energies, 3 runs (10 atoms, 32 k-points, bands at 4 k-points): 10 to 13 s each on 4 vCPUs (Intel Xeon), summing to 33 s.", "Together these used 14 vCPU-minutes."]}}